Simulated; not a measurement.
{"formula": "Rb2NbSe2S", "space_group": "C2/m", "property": "band gap", "method": {"name": "HSE06, without phonons or spin–orbit coupling, but for the values that name the coupling", "program": "dft", "known_error": "In our tests on 150 semiconductors to which it gave 1 to 4 eV, HSE06 missed the measured gap by 0.3 eV on average, and was up to about 1 eV too narrow in ionic ones."}, "notes": ["HSE06's band edges were sought on its k-mesh, at points where the ground state's bands lie at or near their edges, and where its own levels pointed to a narrower gap. So a place that symmetry doesn't fix is usually taken from those bands, and is only rough.", "Coordinates of k are in the reciprocal axes of the conventional cell."], "values": {"band_gap_eV": 1.81, "gap_type": "indirect", "valence_top_at": "zone-boundary point k = (0.5, 0.5, −0.5)", "conduction_bottom_at": "Γ", "least_direct_gap_eV": 2.07, "least_direct_gap_at": "near k = (0, 0.42, 0)", "band_gap_with_spin_orbit_eV": 1.81}, "structure": {"cell": {"a": 14.048, "b": 7.182, "c": 10.07, "beta": 126.86}, "sites": [["Rb", "4i", 0.0831, 0, 0.3522], ["Rb", "4i", 0.2908, 0, 0.1807], ["Nb", "4i", 0.3921, 0, 0.8324], ["Se", "4i", 0.1976, 0, 0.771], ["Se", "4i", 0.3946, 0, 0.5957], ["S", "4g", 0, 0.2384, 0]], "relaxed_in": "r²SCAN+rVV10", "starting_structure": "a calculated one from the Open Quantum Materials Database"}, "ground_state": {"method": "r²SCAN+rVV10", "program": "dft", "energy_above_hull_meV_per_atom": 34, "band_gap_eV": 1.1, "magnetic_order": "none"}, "notes_on_the_results": {"notes": ["Spin–orbit coupling doesn't change the gap in r²SCAN on this structure, and so is taken not to change HSE06's."]}, "run_times": {"this_property": ["HSE06 single point with band energies (12 atoms, 45 k-points, bands at 7 k-points): 42 s on 16 vCPUs (Intel Xeon).", "r²SCAN single point, 2 runs (12 atoms): 15 s (30 k-points) and 35 s (108 k-points) on 4 vCPUs (Intel Xeon).", "r²SCAN single point with band energies (12 atoms, 30 k-points, bands at 73 k-points): 7 s on 16 vCPUs (AMD EPYC).", "r²SCAN single point with band energies (12 atoms, 30 k-points, bands at 29 k-points): 26 s on 4 vCPUs (Intel Xeon).", "r²SCAN+SOC single point with band energies (12 atoms, 30 k-points, with a search for the band edges over many further k-points): 11 s on 16 vCPUs (AMD EPYC).", "Together these used 21 vCPU-minutes.", "Of these, the runs added for a study of the band edges with spin–orbit coupling (methods run: r²SCAN, r²SCAN+SOC) used 9.9 vCPU-minutes.", "A calculation may also rest on runs that weren't added for it."]}}